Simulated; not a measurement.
{"formula": "La3MgCo", "space_group": "Pm-3m", "property": "Bader charges", "method": {"name": "r²SCAN, with Bader's analysis of the density", "program": "our DFT code", "known_error": "In our tests on over 100 crystals, our DFT code's and VASP's mean charges of an element differed by 0.01 e in the median, and by about 0.3 e at most, in perchlorates, where our DFT code's match a calculation with all the electrons."}, "notes": ["A Bader charge is not an oxidation state: in a salt it's usually smaller, and in an alloy it also counts how the atoms share the space.", "Our own script averages the atoms' charges, and gives any maximum of the density on a bond between two like atoms of a non-metal or metalloid to those atoms.", "Electrons between the atoms, as in an electride, count as an atom's unless the density has a maximum there.", "The remaining notes are on the crystal's structure and ground state.", "r²SCAN puts the magnetic metals Cr, Fe and Co too low in energy beside many of their compounds, so one that has been made can seem unstable, most of all where that element is among its competing phases."], "structure": {"cell": {"a": 5.391}, "sites": [["La", "3c", 0, 0.5, 0.5], ["Mg", "1a", 0, 0, 0], ["Co", "1b", 0.5, 0.5, 0.5]], "relaxed_in": "r²SCAN", "starting_structure": "a calculated one from the Alexandria database"}, "values": {"mean_charges_e": {"La": 0.81, "Mg": -1.06, "Co": -1.38}, "mean_basin_volumes_Å3": {"La": 30.7, "Mg": 42.7, "Co": 21.8}}, "ground_state": {"method": "r²SCAN", "program": "our DFT code", "energy_above_hull_meV_per_atom": 55, "magnetic_order": "none"}, "run_times": {"this_property": ["Our DFT code, r²SCAN single point with Bader charges (5 atoms, 9×9×9 k-mesh): 9 s on 4 vCPUs (AMD EPYC)."]}}